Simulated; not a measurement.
{"formula": "Hf2Ti3N4", "space_group": "P-3m1", "property": "band gap", "method": {"name": "HSE06, without phonons or spin–orbit coupling", "program": "dft", "known_error": "In our tests HSE06 closed several narrow gaps, of up to 0.3 eV, and an optical one of 0.75 eV. A zero can also be false where the real crystal has a lower symmetry."}, "notes": ["The calculation keeps the crystal's symmetry, so it could miss a gap that needs orbitals or charges to order, or atoms to pair."], "structure": {"cell": {"a": 3.096, "c": 12.427}, "sites": [["Hf", "2d", "1/3", "2/3", 0.2047], ["Ti", "1a", 0, 0, 0], ["Ti", "2d", "1/3", "2/3", 0.5946], ["N", "2c", 0, 0, 0.3108], ["N", "2d", "1/3", "2/3", 0.9022]], "relaxed_in": "r²SCAN", "starting_structure": "a calculated one from the Alexandria database"}, "values": {"band_gap_eV": 0.0}, "ground_state": {"method": "r²SCAN", "program": "dft", "energy_above_hull_meV_per_atom": 65, "band_gap_eV": 0.0, "band_gap_with_spin_orbit_eV": 0.0, "magnetic_order": "none"}, "run_times": {"this_property": ["HSE06 single point with band energies (9 atoms, 225 k-points, bands at 10 k-points): 3.2 min on 16 vCPUs (AMD EPYC).", "HSE06 single point (9 atoms, 225 k-points): 44 s on 16 vCPUs (Intel Xeon).", "Together these used 63 vCPU-minutes."]}}